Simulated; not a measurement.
{"formula": "CrMn3Pd12", "space_group": "P4/mmm", "property": "orbital make-up of the electronic states", "method": {"name": "r²SCAN, with Löwdin's projections of the states", "program": "our DFT code", "known_error": "In our tests on 61 crystals, our DFT code and VASP agreed within 0.05 eV on a centre and 1 point on a share nine times in ten, but another choice of orbitals often changes a share by 10 to 60% of itself, and typically moves a centre by 0.1 eV, or by 0.3 for an early metal's d and 0.7 for a metal's p."}, "notes": ["Our DFT code projects the states on free atoms' orbitals, made orthogonal by Löwdin's method, and our own script averages over energy, so counts and shares are approximate.", "A shell's centre is the mean energy of the middle 80% of its filled states, over all its element's atoms, and its marks are the means around their 10% and 90% points. Its count includes its share of the bonds, so a formally empty shell has one too.", "Energies are from the Fermi level, and states are counted down to −12 eV, or −17 for Cr 3d. A shell may have gaps between its marks, so its centre is a mean and needn't be a level. Weight in a distant band can pull a mark far out, and the centre too.", "Densities of states are of both spins, and are converged to about 5%, except beside narrow peaks and in dips. Those at the Fermi level are averaged over about 0.1 eV, so beside a steep edge they take in its tail.", "The rest of the states lies in shells that aren't named, such as most elements' outer s, or in no orbital, as between the atoms. Most metals' empty p shells aren't projected on, so their neighbours' counts and shares take in part of that weight.", "The remaining notes are on the crystal's structure and ground state.", "r²SCAN puts the magnetic metals Cr, Fe and Co too low in energy beside many of their compounds, so one that has been made can seem unstable, most of all where that element is among its competing phases.", "r²SCAN can give a metal moments that are too large, or that the real one lacks, and can choose the wrong order."], "caution": "The crystal's structure or ground state is in some doubt; see the notes after the results.", "values": {"filled_shells": {"Cr 3d": {"electrons_per_atom": 4.8, "centre_eV": -1.87, "lower_mark_eV": -4.3, "upper_mark_eV": -0.3}, "Mn 3d": {"electrons_per_atom": 5.4, "centre_eV": -3.1, "lower_mark_eV": -4.8, "upper_mark_eV": -1.2}, "Pd 4d": {"electrons_per_atom": 9.4, "centre_eV": -2.71, "lower_mark_eV": -4.7, "upper_mark_eV": -0.7}}, "states_at_the_fermi_level_per_eV_per_atom": 0.89, "mean_states_per_eV_per_atom_in_ranges_from_the_fermi_level": {"−1.5 to 0 eV": 1.39, "−0.3 to 0 eV": 1.2, "0 to 0.3 eV": 0.63, "0 to 1.5 eV": 0.36}, "shares_at_the_fermi_level_percent": {"Pd 4d": 77, "Cr 3d": 8, "Mn 3d": 3, "the rest": 11}, "states_at_the_fermi_level_per_eV_per_atom_of_its_element": {"Cr 3d": 1.19, "Mn 3d": 0.15, "Pd 4d": 0.92}}, "structure": {"cell": {"a": 3.9, "c": 15.621}, "sites": [["Cr", "1a", 0, 0, 0], ["Mn", "1b", 0, 0, 0.5], ["Mn", "2g", 0, 0, 0.2506], ["Pd", "1c", 0.5, 0.5, 0], ["Pd", "1d", 0.5, 0.5, 0.5], ["Pd", "2h", 0.5, 0.5, 0.2493], ["Pd", "4i", 0, 0.5, 0.1243], ["Pd", "4i", 0, 0.5, 0.3746]], "relaxed_in": "r²SCAN", "starting_structure": "a calculated one from the Alexandria database"}, "ground_state": {"method": "r²SCAN", "program": "our DFT code", "energy_above_hull_meV_per_atom": 8, "magnetic_order": "antiferromagnetic", "kind_of_order_is_decided_in_this_method": false}, "notes_on_the_results": {"notes": ["Within 1.5 eV of the Fermi level the density of states, per eV and atom and averaged over about 0.1 eV, is highest (2.15) at the lower end of that range. Within 1.5 eV of the Fermi level it is lowest (0.16) at +1.45 eV.", "The remaining notes are on the crystal's structure and ground state.", "The magnetic order is undecided, since the lowest states are too close to rank with confidence."]}, "run_times": {"this_property": ["Our DFT code, r²SCAN single point with density of states (32 atoms, 147 k-points, 720-point k-mesh for the density of states, spin-polarised): 3.2 min on 16 vCPUs (AMD EPYC)."]}}